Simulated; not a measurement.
{"formula": "CsRbK4Bi2", "space_group": "P-6m2", "property": "Bader charges", "method": {"name": "r²SCAN+rVV10, with Bader's analysis of the density", "program": "our DFT code", "known_error": "In our tests on over 100 crystals, our DFT code's and VASP's mean charges of an element differed by 0.01 e in the median, and by about 0.3 e at most, in perchlorates, where our DFT code's match a calculation with all the electrons."}, "notes": ["Sites are numbered by element in the order of the structure's list, and are given only where an element's atoms differ by 0.05 e or more.", "A Bader charge is not an oxidation state: in a salt it's usually smaller, and in an alloy it also counts how the atoms share the space.", "Our own script averages the atoms' charges, and gives any maximum of the density on a bond between two like atoms of a non-metal or metalloid to those atoms.", "The values leave out spin–orbit coupling.", "The remaining notes are on the crystal's structure and ground state.", "Without spin–orbit coupling, the gap in r²SCAN+rVV10 of a compound of Pb, Bi or Po can be far wider than the real one, as it is in PbTe and Bi₂Te₃."], "values": {"mean_charges_e": {"Cs": 0.58, "Rb": 0.66, "K": 0.7, "Bi": -2.02}, "charges_of_unlike_sites_e": {"Bi1": -1.98, "Bi2": -2.06}, "mean_basin_volumes_Å3": {"Cs": 47.1, "Rb": 37.4, "K": 29.3, "Bi": 88.7}}, "structure": {"cell": {"a": 6.434, "c": 10.744}, "sites": [["Cs", "1a", 0, 0, 0], ["Rb", "1b", 0, 0, 0.5], ["K", "2h", "1/3", "2/3", 0.3306], ["K", "2i", "2/3", "1/3", 0.1684], ["Bi", "1c", "1/3", "2/3", 0], ["Bi", "1f", "2/3", "1/3", 0.5]], "relaxed_in": "r²SCAN+rVV10", "starting_structure": "a calculated one from the Open Quantum Materials Database"}, "ground_state": {"method": "r²SCAN+rVV10", "program": "our DFT code", "energy_above_hull_meV_per_atom": 71, "magnetic_order": "none"}, "notes_on_the_results": {"notes": ["The remaining notes are on the crystal's structure and ground state.", "Spin–orbit coupling takes the ground state's density of states at the Fermi level from 0.00 to 0.27 per eV per atom."]}, "run_times": {"this_property": ["Our DFT code, r²SCAN+rVV10 single point with Bader charges (8 atoms, 320 k-points): 46 s on 4 vCPUs (Intel Xeon)."]}}